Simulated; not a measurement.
{"title": "Selective deposition: a molecule's loss from a full layer of BuPO₃H₂ [butylphosphonic acid] on bare Pt(111), by H₂O [water]", "notation": "A star marks what is bound to the surface. Where an atom or a bond is called the face's, it may be the layer's.", "scope": "Only a few sorts of loss were searched, and “the by-product” is whatever leaves the layer. The co-reactant has to react within the layer. Any that splits elsewhere on the metal and diffuses in is left out. No other isomer of what leaves was searched.", "series": [{"series": "Selective deposition: a molecule's loss from a layer of BuPO₃H₂ [butylphosphonic acid] on each surface, by H₂O [water]", "what_changes": "the surface"}, {"series": "Selective deposition: a molecule's loss from a layer of each inhibitor on bare Pt(111), by H₂O [water]", "what_changes": "the inhibitor"}, {"series": "Selective deposition: a molecule's loss from a layer of BuPO₃H₂ [butylphosphonic acid] on bare Pt(111), by each co-reactant", "what_changes": "the co-reactant"}], "method": {"slab": "The slab was cut from the bulk crystal, with 4 atomic layers. The lowest 2 are held at the bulk's places. Its pattern was then repeated in a wider cell. It carries a layer of PC₄H₁₀O₃ from BuPO₃H₂, held by C–Pt bonds (BuPO₃H₂ → PC₄H₁₀O₃* + ½ H₂), with 8 in the cell, or 4.8 per nm². Learned potentials proposed that packing, and it's full by our own criterion. For each sort of loss up to three molecules were tried, from the half that the potential finds better held (or the nearest pairs, for a disulfide), and the easiest is given. A weaker one may go sooner, and the last ones later. For this record DFT relaxed all but the 50 held atoms of the slab's 244 (Pt₁₀₀P₈C₃₂H₈₀O₂₄), in a periodic cell of 13.88 by 13.88 Å at 120° (1.67 nm²) that is 30 Å high.", "dft": "Plane-wave PAW DFT, with a cutoff of 570 eV (around which the plane waves fade out), a 2×2 mesh of k-points shifted from Γ by 0.5 and 0.5 of a step, Gaussian smearing of 0.2 eV and a dipole correction. Each gas is one molecule in a box, at the same cutoff. Structures were converged on r²SCAN+rVV10's own forces, to 0.03 eV/Å unless a doubt says otherwise, by our optimiser, in which a learned potential only chooses the next point. Each energy is then a single point with a search for lower electronic states, magnetic ones included. The values in optB88-vdW, rev-vdW-DF2 and RPBE are such single points on r²SCAN+rVV10's structures, and not those methods' own minima or saddles. RPBE has no dispersion term, so can put a state that dispersion binds, as it does a large adsorbed molecule, far too high.", "search_for_poses": "The bound state is the lowest unreacted one that the searches for reactions met, so only places near the reacting sites were tried.", "search_for_reactions": "The sorts of reaction were chosen by rule, from the molecule's groups and the face's sites. Each was searched with the potential PET-MAD (PET-MAD-S 1.6, learned from r²SCAN without spin), with D3(BJ) added, from many docked starts at a few sites of each kind, by climbing from half-made bonds and by driving them. DFT followed the likeliest paths of the likeliest sorts, going by their tops and by how firmly their products are held. A product is its own path's, and a lower one may lie at another site. A saddle has a negative curvature in DFT, and was followed down on both sides. No barrier was searched for between the gas, the bound state and a path's own start. A lower path, or another reaction altogether, may exist.", "warnings": "The optimiser's points go through the program's interface for dynamics, which can warn of a trajectory's energy whenever the search jumps to an unrelated structure. A real change of electronic state at a given structure shows against its single point, and is then listed as a doubt.", "states": "All of these are r²SCAN+rVV10's, unless a key names another method. An atom's number is its place in the cell, and a bonded neighbour is any atom within about 1.3 times the sum of the covalent radii, which at a saddle can be a mere contact. Energies count from the surface before the step, with any arriving gas far away. An imaginary wavenumber is from DFT's curvature along a direction that the optimiser's model gave, so its size is a lower limit. Where a molecule has no bound empty level, its LUMO is a state of its box. The dipole is the whole cell's, and is positive where its positive end is on top. Lists of vibrations hold the other atoms still, and so can give a smaller imaginary one. Positions are those of the molecule and the atoms that hold it, with the vacuum along +z."}, "known_errors": ["This method's transition states missed our check against measurements: r²SCAN+rVV10 put 18 of 19, mostly of small molecules on silicon and metals, lower against the gas than experiments do, and was off by 0.38 eV on average (76% of their mean size, or 3.7 decades in a rate at 250 °C), and rev-vdW-DF2 by 0.30 eV (59%). A second check judged r²SCAN+rVV10's mean errors by pass marks that we fixed beforehand. Its measurements are mostly of small molecules, and its desorptions mostly of weakly bound ones, near 200 K. The 55 free-energy barriers to desorption from metals were 22% off, mostly too high, which passes, but is no better than guessing one value for all (rev-vdW-DF2 was 30% off, mostly too low, and misses). Without Au and Ag r²SCAN+rVV10's error is 32%, which would miss. The 31 on bare oxides and graphite were 18% off, which passes (rev-vdW-DF2 was 29% off, and misses). The 20 prefactors of desorption were 1.5 decades off, mostly too high, which only just passes, but is no better than guessing one value for all. The 16 free-energy barriers to a first reaction on metals were 26% off, mostly too low, which misses (rev-vdW-DF2 was 26% off, mostly too low, and misses). The 14 free-energy barriers to a layer's decomposition on metals were 51% off, mostly too high, which misses, and is no better than guessing one value for all (rev-vdW-DF2 was 50% off, and misses). The worst was four times too high, in a perfect layer that left its fragments no free site, and 3 more layers gave no value. The 10 chances that a precursor reacts at a collision were 4.2 decades off, too high in 8, which misses, and is no better than guessing one value for all (rev-vdW-DF2 was 4.0 decades off, too high in 8, and misses). About half of those references are our estimates from the dose that saturates a face, whereas the calculation is for its best site. The 12 chances that H₂ or CH₄ reacts at a collision with a metal were 1.6 decades off, too high in 12, which passes (rev-vdW-DF2 was 1.0 decades off, too high in 10, and passes). The 43 full layers' densities were 27% off, which misses. On metals the outcome was right for 42 of 43 molecules that react on heating, and 18 of 27 that leave whole, which misses. Another 5 of its slowest cases hadn't ended. No rate was checked for a precursor of Mo, Ru or Hf, on a native oxide, or for any precursor on a layer.", "Outside the rates, energies are electronic ones, extrapolated to no smearing, with no zero-point, thermal or entropy terms and no spin–orbit coupling. They hold for this slab and coverage, and the slab's size wasn't varied for this case.", "The layer is one small, perfect patch, and its neighbours' rearranging adds noise to every energy. A molecule beside a gap, a step or an earlier loss may go much sooner. One that has made further bonds to the face or to its neighbours, which this layer leaves out, may go much later.", "These are calculated steps on ideal slabs, and no forecast of whether or where a film grows, even where the methods agree. A rule that we built on such steps called 22 of 50 published cases of selective deposition rightly (44%), where always saying “no selectivity” gets 25."], "binding": {"value": {"quantity": "adsorption energy, which is negative where it binds. With its sign turned it's the barrier to desorption, if none lies in the way of adsorption", "eV": {"r²SCAN+rVV10": -0.4, "optB88-vdW": -0.37, "rev-vdW-DF2": -0.31, "RPBE": 0.35}, "agreement": "The slab's 3 methods with dispersion agree on the sign, and span 0.09 eV, or 23% of r²SCAN+rVV10's value. RPBE, without dispersion, has the opposite sign to r²SCAN+rVV10."}, "held_by": "1 hydrogen bond between its H and the face's O", "shortest_distances_Å": {"its H to the face's O": 1.74}, "states": {"the surface alone": {"bonded_neighbours_Å": {"O160": "P159 1.49", "H224": "C212 1.10"}, "bader_charges_e": {"O160": -1.53, "H224": 0.06}, "work_function_eV": 6.4, "dipole_e_Å": -0.53}, "the free molecule": {"bonded_neighbours_Å": {"O245": "H246 0.96, H247 0.96", "H246": "O245 0.96"}, "bader_charges_e": {"O245": -1.14, "H246": 0.57}, "homo_lumo_gap_eV": {"r²SCAN+rVV10": 7.22}}, "the bound molecule": {"bonded_neighbours_Å": {"O160": "P159 1.50", "H224": "C212 1.09", "O245": "H247 0.96, H246 0.98", "H246": "O245 0.98"}, "bader_charges_e": {"O160": -1.54, "H224": 0.08, "O245": -1.22, "H246": 0.63, "sum over the atoms from the gas": -0.02}, "work_function_eV": 6.43, "dipole_e_Å": -0.56}}, "vibrations": {"method": "r²SCAN+rVV10, harmonic, with imaginary wavenumbers written as negative", "moving_atoms": "H2O2", "zero_point_energy_less_the_reactants_eV": 0.09, "wavenumbers_per_cm": [3815, 3355, 1647, 938, 809, 417, 388, 291, 249, 187, 164, 129]}, "positions_Å": "P159 -3.72 12.92 19.65; O160 -2.87 14.09 19.25; C212 1.22 15.53 18.05; H224 0.48 14.73 18.05; O245 -1.26 13.71 17.09; H246 -1.80 13.87 17.89; H247 -1.83 13.96 16.36"}, "reactions": [{"sort": "the group's replacement by the co-reactant", "equation": "C₄H₁₀O₃P* + H₂O → BuPO₃H₂ + OH*", "reacting_bonds": {"where_the_path's_search_began": "at a Pt atom bonded to one C and nine Pt, for the first molecule that was tried", "bonds_to_form": ["H246–C155"], "bonds_to_break": ["O245–H246"], "pairs_that_the_search_drew_together": ["O245–Pt82"], "bonds_free_to_break_or_stay": ["C155–Pt82"]}, "outcome": "One saddle was found on the path.", "doubts": ["Some of these results are doubtful; see the notes after them."], "values": [{"quantity": "barrier, from the bound molecule to the highest saddle", "eV": {"r²SCAN+rVV10": 1.52, "optB88-vdW": 1.65, "rev-vdW-DF2": 1.56, "RPBE": 1.66}, "agreement": "The slab's 3 methods with dispersion span 0.13 eV, or 9% of r²SCAN+rVV10's value."}, {"quantity": "energy of the highest saddle, from the reactants apart", "eV": {"r²SCAN+rVV10": 1.12, "optB88-vdW": 1.28, "rev-vdW-DF2": 1.25, "RPBE": 2.01}, "agreement": "The slab's 3 methods with dispersion agree on the sign, and span 0.16 eV, or 14% of r²SCAN+rVV10's value. RPBE, without dispersion, has the same sign as r²SCAN+rVV10."}, {"quantity": "reaction energy with all the products on the surface, from the reactants apart", "eV": {"optB88-vdW": 0.64, "rev-vdW-DF2": 0.74, "RPBE": 1.08}}, {"quantity": "reaction energy with the by-product in the gas, from the reactants apart", "eV": {"r²SCAN+rVV10": 2.48, "optB88-vdW": 2.63, "rev-vdW-DF2": 2.33, "RPBE": 0.6}, "agreement": "The slab's 3 methods with dispersion agree on the sign, and span 0.30 eV, or 12% of r²SCAN+rVV10's value. RPBE, without dispersion, has the same sign as r²SCAN+rVV10."}, {"quantity": "desorption energy of the by-product, which includes the surface's relaxation afterwards, with no barrier searched for", "eV": {"r²SCAN+rVV10": 1.8, "optB88-vdW": 2.0, "rev-vdW-DF2": 1.59, "RPBE": -0.48}, "agreement": "The slab's 3 methods with dispersion agree on the sign, and span 0.41 eV, or 23% of r²SCAN+rVV10's value. RPBE, without dispersion, has the opposite sign to r²SCAN+rVV10."}], "states": [{"state": "the path's start", "is": "a minimum", "energy_eV": 0.08, "lengths_Å": {"H246–C155": 2.06, "O245–H246": 0.97, "O245–Pt82": 3.38, "C155–Pt82": 2.08}}, {"state": "the saddle", "is": "a saddle", "energy_eV": 1.12, "lengths_Å": {"H246–C155": 1.35, "O245–H246": 1.5, "O245–Pt82": 3.03, "C155–Pt82": 2.26}, "angles_deg": {"O245–H246–C155": 140, "Pt82–C155–H246": 54}, "imaginary_wavenumber_per_cm": 998, "bonded_neighbours_Å": {"Pt82": "H246 1.83, C155 2.26, 9 Pt at 2.76 to 2.89", "C155": "H163 1.10, H164 1.10, H246 1.35, C156 1.52, Pt82 2.26", "O245": "H247 0.97, Pt100 2.06", "H246": "C155 1.35, Pt82 1.83"}, "bader_charges_e": {"Pt82": 0.04, "C155": -0.2, "O245": -1.02, "H246": 0.3}, "work_function_eV": 6.39, "dipole_e_Å": -0.51, "other_bonds_since_the_reactants": "Pt100–O245 formed"}, {"state": "the path's end", "is": "a minimum", "lengths_Å": {"H246–C155": 1.11, "O245–H246": 2.55, "O245–Pt82": 3.25, "C155–Pt82": 3.08}, "bonded_neighbours_Å": {"Pt82": "9 Pt at 2.74 to 2.81", "C155": "H164 1.09, H163 1.09, H246 1.11, C156 1.51", "O245": "H247 0.97, Pt100 1.99", "H246": "C155 1.11"}, "bader_charges_e": {"Pt82": -0.03, "C155": 0.03, "O245": -0.98, "H246": -0.01}, "work_function_eV": 6.48, "dipole_e_Å": -0.6, "other_bonds_since_the_reactants": "Pt100–O245 formed"}, {"state": "the surface after the step", "is": "a minimum", "lengths_Å": {"O245–Pt82": 3.25}, "bonded_neighbours_Å": {"Pt82": "9 Pt at 2.73 to 2.80", "O245": "H247 0.97, Pt100 2.00"}, "bader_charges_e": {"Pt82": -0.09, "O245": -0.99}, "work_function_eV": 6.36, "dipole_e_Å": -0.49, "other_bonds_since_the_reactants": "Pt100–O245 and O124–H154 formed, and O144–H154 parted"}, {"state": "the leaving gas", "is": "a molecule of PC₄H₁₁O₃", "lengths_Å": {"H246–C155": 1.09}, "bonded_neighbours_Å": {"C155": "H164 1.09, H246 1.09, H163 1.09, C156 1.52", "H246": "C155 1.09"}, "bader_charges_e": {"C155": 0.05, "H246": -0.02}, "homo_lumo_gap_eV": {"r²SCAN+rVV10": 6.81}}], "vibrations_at_its_top": {"method": "r²SCAN+rVV10, harmonic, with imaginary wavenumbers written as negative", "moving_atoms": "C4H14O5PPt", "zero_point_energy_less_the_reactants_eV": -0.06, "wavenumbers_per_cm": [3721, 3640, 3380, 3071, 3047, 3032, 3025, 3014, 2989, 2971, 2967, 2815, 2560, 1490, 1480, 1455, 1434, 1369, 1344, 1329, 1294, 1264, 1228, 1223, 1221, 1194, 1182, 1159, 1095, 1082, 1062, 1044, 1027, 1010, 995, 989, 913, 910, 886, 868, 861, 847, 799, 768, 737, 649, 602, 556, 510, 498, 494, 463, 437, 418, 405, 398, 334, 327, 317, 297, 230, 215, 184, 180, 153, 143, 122, 119, 107, 101, 94, 74, 72, 59, -1000]}, "positions_Å": {"the saddle": "Pt82 -2.74 11.27 12.90; Pt100 -4.17 8.78 12.84; C155 -2.54 11.53 15.14; C156 -3.71 12.12 15.92; C157 -3.28 12.39 17.35; C158 -4.42 12.93 18.22; P159 -3.80 13.40 19.84; O160 -2.75 14.45 19.73; O161 -5.00 13.68 20.78; O162 -3.11 12.09 20.45; H163 -1.78 12.30 14.94; H164 -2.01 10.76 15.72; H165 -4.56 11.44 15.90; H166 -4.03 13.05 15.42; H167 -2.91 11.46 17.80; H168 -2.45 13.10 17.36; H169 -4.86 13.83 17.78; H170 -5.22 12.20 18.35; H171 -5.69 14.34 20.42; H172 -3.68 11.30 20.50; O245 -3.87 9.22 14.84; H246 -3.13 10.49 14.51; H247 -3.15 8.63 15.10", "the surface after the step": "Pt82 -2.76 11.25 12.74; Pt100 -4.16 8.84 12.90; O245 -3.94 9.10 14.87; H247 -3.47 9.94 14.97"}, "notes_on_the_results": {"doubts": ["The path's start lies 0.48 eV above the adsorbed complex. No path up to it was converged, so a higher saddle may lie there.", "By the surface after the step, O124–H154 formed, and O144–H154 parted too. The energies include that."]}}], "rates": {"about": "Rates are by transition-state theory, from each named method's energies on r²SCAN+rVV10's structures, with a value for each temperature. The spread is the range of the methods' logarithms. rev-vdW-DF2 and optB88-vdW are close kin, so their agreement shows little. Gases are ideal, with their translation, rigid rotation, symmetry number and spin. Calculated vibrations are r²SCAN+rVV10's harmonic ones, of the whole molecule and of the surface's light atoms that it engages. A small imaginary one counts as real, and any under 50 cm⁻¹ is raised to that. Every site is taken to cover 0.2 nm², to match the calculated one, to ignore its neighbours and to trap each molecule that strikes it while it's empty. Desorption follows from that by detailed balance. “At once” marks a constant over kT/h, about 10¹³ s⁻¹, where this theory fails and no spread is given. A reaction's rate is how fast an unreacted site is converted for good, if that were its only reaction. A layer's group that leaves as a molecule counts as lost only once it's in the gas. The rate includes the wait for a molecule, so it can't exceed the collisions, and methods that all reach that limit may still differ on the barrier. Tunnelling, other conformers and a weakly bound molecule's free gliding are left out, so the spread isn't the whole error. These are single steps on an ideal face, and not rates of growth.", "celsius": [150, 250, 350, 450], "gas_pressure_Pa": 10, "log10_collisions_with_a_site_per_second": [4.8, 4.7, 4.7, 4.7], "the_whole_molecule": {"vibrations": "calculated", "entropy_of_adsorption_J_per_mol_K_at_250_C_and_1_bar": -139, "desorption": {"log10_prefactor_per_second_at_250_C": 15.8, "arrhenius_activation_energy_eV_at_250_C": {"r²SCAN+rVV10": 0.3}, "log10_rate_constant_per_second": {"r²SCAN+rVV10": [12.2, 12.9, "at once", "at once"], "rev-vdW-DF2": ["at once", "at once", "at once", "at once"], "optB88-vdW": [12.5, "at once", "at once", "at once"]}}, "log10_share_of_sites_taken_if_it_did_not_react": {"r²SCAN+rVV10": [-7.5, -8.2, -8.7, -9.0], "rev-vdW-DF2": [-8.6, -9.1, -9.4, -9.7], "optB88-vdW": [-7.8, -8.4, -8.9, -9.2], "spread": [1.1, 0.9, 0.7, 0.7]}}, "reactions": [{"equation": "C₄H₁₀O₃P* + H₂O → BuPO₃H₂ + OH*", "vibrations": "calculated", "over_its_transition_state_from_the_bound_molecule": {"log10_prefactor_per_second_at_250_C": 12.2, "arrhenius_activation_energy_eV_at_250_C": {"r²SCAN+rVV10": 1.37, "rev-vdW-DF2": 1.41, "optB88-vdW": 1.5}, "log10_rate_constant_per_second": {"r²SCAN+rVV10": [-4.1, -1.0, 1.1, 2.7], "rev-vdW-DF2": [-4.5, -1.3, 0.8, 2.4], "optB88-vdW": [-5.7, -2.3, 0.1, 1.8], "spread": [1.6, 1.3, 1.0, 0.9]}}, "log10_reverse_rate_constant_per_second": {"r²SCAN+rVV10": [7.9, 8.6, 9.1, 9.4], "rev-vdW-DF2": [7.2, 8.0, 8.6, 9.0], "optB88-vdW": [5.5, 6.7, 7.5, 8.0], "spread": [2.4, 1.9, 1.6, 1.4]}, "desorption_of_its_by_product": {"log10_prefactor_per_second_at_250_C": 20.7, "arrhenius_activation_energy_eV_at_250_C": {"r²SCAN+rVV10": 1.71, "rev-vdW-DF2": 1.5, "optB88-vdW": 1.9}, "log10_rate_constant_per_second": {"r²SCAN+rVV10": [0.4, 4.3, 6.9, 8.8], "rev-vdW-DF2": [2.9, 6.3, 8.6, 10.2], "optB88-vdW": [-2.0, 2.4, 5.3, 7.4], "spread": [4.9, 3.9, 3.3, 2.8]}}, "log10_chance_that_a_colliding_molecule_reacts_before_it_leaves": {"rev-vdW-DF2": [-22.2, -16.9, -13.6, -11.9], "optB88-vdW": [-25.8, -19.8, -15.7, -12.8]}, "log10_rate_per_site_per_second": {"rev-vdW-DF2": [-17.4, -12.1, -8.9, -7.3], "optB88-vdW": [-21.0, -15.0, -11.0, -8.2]}}]}, "run_times": ["r²SCAN+rVV10 relaxation, with the learned potential PET-MAD choosing the steps, 6 runs (228 to 247 atoms): 347 to 1,396 s each on 16 vCPUs (AMD EPYC, Intel Xeon).", "a run of the DFT code that needed more memory, 9 runs (228 to 247 atoms): 966 to 4,469 s each on 16 vCPUs (AMD EPYC, Intel Xeon).", "r²SCAN+rVV10 single point, with a search for lower electronic states, 9 runs (228 to 247 atoms): 1,294 to 5,576 s each on 32 vCPUs (AMD EPYC, Intel Xeon).", "r²SCAN+rVV10 relaxation of a molecule in the DFT code, with the learned potential PET-MAD choosing the steps, 2 runs (3 to 19 atoms): 14 to 124 s each on 8 vCPUs (AMD EPYC, Intel Xeon).", "r²SCAN+rVV10 single point of a molecule in the DFT code, with a search for lower electronic states, 2 runs (3 to 19 atoms): 15 to 119 s each on 8 vCPUs (AMD EPYC, Intel Xeon).", "search for the step's paths with the learned potential PET-MAD and D3(BJ) (247 atoms): 6,368 s on 32 vCPUs (AMD EPYC).", "r²SCAN+rVV10 search for saddles and their ends in the DFT code, with the learned potential PET-MAD choosing the steps (247 atoms): 15,721 s on 16 vCPUs (Intel Xeon).", "anneals by molecular dynamics, and relaxations with a learned potential, and not DFT (228 atoms): 64 s on one shared H100.", "rev-vdW-DF2 single point of a molecule in the DFT code, with a search for lower electronic states, 2 runs (3 to 19 atoms): 12 to 82 s each on 8 vCPUs (AMD EPYC, Intel Xeon).", "optB88-vdW single point of a molecule in the DFT code, with a search for lower electronic states, 2 runs (3 to 19 atoms): 11 to 61 s each on 8 vCPUs (AMD EPYC, Intel Xeon).", "RPBE single point of a molecule in the DFT code, with a search for lower electronic states, 2 runs (3 to 19 atoms): 7 to 46 s each on 8 vCPUs (AMD EPYC, Intel Xeon).", "rev-vdW-DF2 single point, with a search for lower electronic states (244 atoms): 5,726 s on 16 vCPUs (Intel Xeon).", "optB88-vdW single point, with a search for lower electronic states (244 atoms): 1,379 s on 16 vCPUs (AMD EPYC).", "RPBE single point, with a search for lower electronic states (244 atoms): 1,449 s on 16 vCPUs (Intel Xeon).", "rev-vdW-DF2 single points on 4 structures in the DFT code, with a search for lower electronic states (247 atoms): 20,801 s on 16 vCPUs (Intel Xeon).", "optB88-vdW single points on 4 structures in the DFT code, with a search for lower electronic states (247 atoms): 5,674 s on 16 vCPUs (AMD EPYC).", "RPBE single points on 4 structures in the DFT code, with a search for lower electronic states (247 atoms): 6,387 s on 16 vCPUs (Intel Xeon).", "r²SCAN+rVV10 force constants by finite differences in the DFT code, 13 runs (228 to 247 atoms): 660 to 21,898 s each on 16 vCPUs (AMD EPYC, Intel Xeon).", "r²SCAN+rVV10 force constants by finite differences in the DFT code, 2 runs (3 to 19 atoms): 36 to 690 s each on 8 vCPUs (AMD EPYC)."]}